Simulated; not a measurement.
{"series": "Guests making the same hops into vacancies of amorphous TiSi, in which only the guest changes", "guest": "Sb", "host": "amorphous TiSi", "what": "One Sb atom on a site of Ti, hopping into a vacancy of that site's element beside it. A real glass needn't diffuse by vacancies, which can close up, above all when it's warm.", "method": "Plane-wave PAW DFT in our DFT code, in neutral cells at the host's own lattice, with a Gaussian smearing of 0.1 eV and no vibrational terms. r²SCAN relaxed the atoms to about 0.025 eV/Å, and ran climbing-image elastic bands to 0.06, at the one k-point (¼, ¼, ¼) and without the program's default test that a top has only one unstable direction. Its energies are single points with a search for lower electronic states, on a shifted 2×2×2 mesh, with a smooth cutoff centred on 510 eV, and are extrapolated to no smearing. PBEsol and RPBE have the same structures, scaled to the host's volume in that functional, with no relaxation or search of their own, so a very low barrier can come out negative. They start from r²SCAN's state, or for a foreign guest from V to Ni afresh, with a moment on it.", "search": "The learned potential PET-MAD-S 1.6 tried 24 random vacancies, each with up to three of its nearest like atoms. 23 stayed open at both ends of a hop with a barrier, and each took its easiest such hop. r²SCAN ran 12 of them for the host's own atom, and these are among those that it confirmed. So they aren't a fair sample of all its sites, and probably favour that atom over a guest. A guest starts from that atom's band. The potential also relaxed three bowed paths for it, and r²SCAN ran the lowest that went another way, if that was about as low. Other neighbours' hops, and the vacancy's way back round the guest, weren't tried.", "definitions": "The substitution energy is that of exchanging a host atom for the guest, with both elements as reservoirs. It and the binding count from any lower state to which the host relaxed once its atom was put back (host_settled_by_eV). A vacancy's formation energy is against its own element too. The binding is positive where the guest makes the vacancy cheaper to form. The barrier is the path's top over its start. The activation over the host's own atom is the guest's barrier, less that atom's on the same hop and less the binding. An element's reference is its crystal, relaxed in each functional: rhombohedral Sb; hexagonal close-packed Ti. A rate is (kT/h) exp(−barrier/kT), with that prefactor assumed, for a guest that is already at the start. It ignores the hop back, and so is no rate of diffusion. Neighbours lie within 0.45 Å of the sum of the two covalent radii. Charges and volumes are Bader's, and are null where the program warned of unstable basins at or beside the guest, and for Be, whose charges proved erratic. Moments are Hirshfeld's, and in a host that is otherwise no magnet a small one on the cell alone may be an artefact. atoms_near lists those within 3.6 Å of the guest, by their x, y and z from it in Å. band is at the one k-point, and gives each image's distance of the guest from its start in Å, and its energy in eV. Of the other bands, an unfinished one was usually stopped as too high, so its top is no saddle, and one to no well ends under 0.05 eV below its top. band's_warnings are the program's own codes. estimated_change_at_a_relaxed_volume_eV comes from the pressures and the bulk modulus, and isn't included in any value.", "lab_check": "This sort of host hasn't been checked. In metallic glasses, changes between guests in the main method's mean activation over the host's own atom missed those in measured activation energies of diffusion by 105% of their size.", "known_errors": "Sites differ, and one guest's barriers in one host scatter by a median 60% of their mean. A missed path leaves a barrier too high. Twice as many bowed paths from another seed moved 48 barriers by a mean of 0.000 eV (0.0% of their mean size). Going from the one k-point to the mesh moved 1309 barriers of voids and vacancies by a mean of 0.05 eV (5% of their mean size), and a 3×3×3 mesh then moved 16 voids' barriers by a mean of 0.02 eV (1% of their mean size). VASP's r²SCAN, on the same structures, differed from 23 barriers by a mean of 0.005 eV (0.5% of their mean size). The test of a top's order left 13 voids' barriers unchanged, 12 of them in metallic glasses. Three more, in trial cells of nitrides, gave no comparison, as the repeat found a lower start. No larger cell was tried.", "the_host": {"cells": "3 periodic cells with no surface, chosen from four or five for a low energy and no strong Bragg peak, though so small a cell can be partly ordered or demixed. Learned potentials quenched them from the melt (NEP89, under 1 GPa, at about 2, 10 and 30 K/ps). The learned PET-MAD-S 1.6 annealed each briefly and kept whichever of 450 or more local disturbances, swaps of unlike atoms among them, lowered it, and r²SCAN relaxed it to about zero stress. Such a glass can still settle further, and a deposited film can be more porous, less pure or crystalline.", "atoms_in_a_cell": {"Si": 54, "Ti": 54}, "in_r²SCAN_without_spin": {"density_g_cm3": 4.21, "one_cell's_rough_bulk_modulus_GPa": 140, "states_at_the_Fermi_level_per_eV_and_atom": 0.58, "mean_Bader_charges_e": {"Si": -1.16, "Ti": 1.16}}}, "over_the_hops": {"on_Ti_sites": {"substitution_energy_eV": {"count": 4, "mean": {"r²SCAN": 2.26, "PBEsol": 1.95, "RPBE": 2.06}, "r²SCAN's_range": [1.57, 3.59], "r²SCAN's_standard_error": 0.46, "methods'_agreement_beyond_0.05_eV": {"on_each_member's_sign": {"agree": 4, "disagree": 0}, "on_each_pair's_order": {"agree": 5, "disagree": 0, "too_close_to_tell": 1}}}, "binding_to_the_vacancy_eV": {"count": 3, "mean": {"r²SCAN": -0.07, "PBEsol": -0.09, "RPBE": -0.06}, "r²SCAN's_range": [-0.15, 0.05], "r²SCAN's_standard_error": 0.06, "methods'_agreement_beyond_0.05_eV": {"on_each_member's_sign": {"agree": 2, "disagree": 0, "too_close_to_tell": 1}, "on_each_pair's_order": {"agree": 2, "disagree": 0, "too_close_to_tell": 1}}}, "barrier_eV": {"count": 2, "mean": {"r²SCAN": 0.57, "PBEsol": 0.44, "RPBE": 0.43}, "r²SCAN's_range": [0.29, 0.85], "r²SCAN's_standard_error": 0.28, "methods'_agreement_beyond_0.05_eV": {"on_each_member's_sign": {"agree": 2, "disagree": 0}, "on_each_pair's_order": {"agree": 1, "disagree": 0}}}, "activation_over_the_host's_own_atom_eV": {"count": 2, "mean": {"r²SCAN": -0.32, "PBEsol": -0.44, "RPBE": -0.37}, "r²SCAN's_range": [-0.65, 0.01], "r²SCAN's_standard_error": 0.33, "methods'_agreement_beyond_0.05_eV": {"on_each_member's_sign": {"agree": 1, "disagree": 0, "too_close_to_tell": 1}, "on_each_pair's_order": {"agree": 1, "disagree": 0}}}}}, "hops": [{"hop": 1, "cell": 1, "between_sites_of": "Ti", "doubts": ["Some of these results are doubtful; see the notes after them."], "barrier_eV": {"r²SCAN": 0.85, "PBEsol": 0.6, "RPBE": 0.63}, "end_over_start_eV": {"r²SCAN": 0.49, "PBEsol": 0.33, "RPBE": 0.34}, "substitution_energy_eV": {"r²SCAN": 1.57, "PBEsol": 1.42, "RPBE": 1.46}, "binding_to_the_vacancy_eV": {"r²SCAN": 0.05, "PBEsol": 0.0, "RPBE": 0.0}, "activation_over_the_host's_own_atom_eV": {"r²SCAN": 0.01, "PBEsol": -0.23, "RPBE": -0.07}, "barrier_of_the_host's_own_atom_eV": {"r²SCAN": 0.79, "PBEsol": 0.83, "RPBE": 0.7}, "vacancy's_formation_energy_with_no_guest_eV": {"r²SCAN": 2.57, "PBEsol": 2.69, "RPBE": 2.38}, "log10_of_the_hop's_rate_per_s": {"100 °C": {"r²SCAN": 1.4, "PBEsol": 4.8, "RPBE": 4.3, "spread": 3.4}, "400 °C": {"r²SCAN": 6.8, "PBEsol": 8.7, "RPBE": 8.4, "spread": 1.9}}, "in_r²SCAN": {"with_no_vacancy": {"distance_from_the_site_Å": 0.1, "neighbours": {"Ti": {"count": 6, "shortest_Å": 2.66, "mean_Å": 2.86}}, "charge_e": -0.61, "volume_Å³": 23.3, "moment_μB": 0.0}, "at_the_start": {"neighbours": {"Si": {"count": 2, "shortest_Å": 2.84, "mean_Å": 2.89}, "Ti": {"count": 6, "shortest_Å": 2.66, "mean_Å": 2.87}}, "charge_e": -0.64, "volume_Å³": 24.3, "moment_μB": 0.0, "cell's_moment_μB": 0.6, "atoms_near": "Ti 2.30 0.38 1.26; Ti -2.66 0.16 0.88; Ti 0.22 1.56 -2.33; Si -1.49 2.39 -0.31; Ti -1.12 -1.77 -1.93; Ti 0.00 -0.92 2.73; Si -1.57 -2.34 0.87; Si -2.33 0.52 -1.79; Si 2.01 -2.12 1.06; Si 2.59 1.33 -1.19; Si 0.53 -3.13 -0.53; Ti 0.98 3.08 0.19; Si 0.72 1.96 2.62; Si 0.75 -0.69 -3.42"}, "at_the_top": {"neighbours": {"Si": {"count": 4, "shortest_Å": 2.74, "mean_Å": 2.81}, "Ti": {"count": 3, "shortest_Å": 2.59, "mean_Å": 2.71}}, "charge_e": -0.33, "volume_Å³": 24.0, "moment_μB": 0.0, "atoms_near": "Ti -1.87 -1.13 -1.38; Ti 1.45 1.05 1.90; Si 1.27 -1.56 1.86; Si -0.81 -2.66 0.39; Si 0.05 0.08 -2.82; Si 1.86 2.15 -0.44; Ti -0.48 2.33 -1.73; Si -0.99 1.98 2.35; Si -2.95 1.23 -1.10; Ti 1.04 -2.28 -2.40; Ti -0.67 -0.33 3.43; Si 2.26 -2.73 -0.14; Si -2.43 -1.56 2.12"}, "moving_most_across_the_top": "the guest", "at_the_end": {"neighbours": {"Si": {"count": 4, "shortest_Å": 2.58, "mean_Å": 2.76}, "Ti": {"count": 5, "shortest_Å": 2.74, "mean_Å": 2.95}}, "charge_e": -0.47, "volume_Å³": 25.0, "moment_μB": 0.0}, "jump_Å": 2.2, "neighbours_left_behind": 5, "other_atoms_that_moved_over_1_Å": ["Si 1.6", "Si 1.5"], "band": [[0.0, 0.0], [0.1, 0.08], [0.2, 0.32], [0.4, 0.5], [0.5, 0.63], [1.2], [2.0, 0.61], [2.2, 0.49]], "moved_with_spin": false, "rise_in_the_cell's_pressure_from_start_to_top_GPa": -0.29, "estimated_change_at_a_relaxed_volume_eV": {"barrier": 0.02}}, "notes_on_the_results": {"doubts": ["At the start, a host atom lies over 1 Å from its place in the hop of the host's own atom.", "At the end, the guest lies over 1 Å from its place in the hop of the host's own atom."]}}, {"hop": 2, "cell": 1, "between_sites_of": "Ti", "no_barrier": "From both sites the guest relaxed to within 1 Å of one place, so it makes no hop between them.", "no_binding": "The guest's places with and without the vacancy are 1.6 Å apart, so the difference between two sites might count as binding.", "doubts": ["At the start, the guest lies over 1 Å from its place in the hop of the host's own atom."], "substitution_energy_eV": {"r²SCAN": 3.59, "PBEsol": 3.12, "RPBE": 3.19}, "barrier_of_the_host's_own_atom_eV": {"r²SCAN": 0.69, "PBEsol": 0.48, "RPBE": 0.59}, "vacancy's_formation_energy_with_no_guest_eV": {"r²SCAN": 2.22, "PBEsol": 2.21, "RPBE": 2.04}, "in_r²SCAN": {"with_no_vacancy": {"distance_from_the_site_Å": 0.5, "neighbours": {"Si": {"count": 4, "shortest_Å": 2.61, "mean_Å": 2.69}, "Ti": {"count": 5, "shortest_Å": 2.73, "mean_Å": 2.97}}, "charge_e": -0.32, "volume_Å³": 20.7, "moment_μB": 0.0}, "at_the_start": {"neighbours": {"Si": {"count": 4, "shortest_Å": 2.62, "mean_Å": 2.73}, "Ti": {"count": 4, "shortest_Å": 2.71, "mean_Å": 2.93}}, "charge_e": -0.31, "volume_Å³": 23.1, "moment_μB": 0.0, "atoms_near": "Si 0.07 2.50 -0.78; Ti -0.81 -2.26 -1.26; Si 0.59 -0.30 2.63; Si -0.43 -0.01 -2.74; Si 0.01 -2.32 1.56; Ti 2.31 1.48 0.78; Ti -0.43 2.07 1.95; Si 2.85 -1.10 0.44; Ti -1.91 -0.76 2.54; Si 1.77 -2.50 -1.29; Si -2.78 1.28 1.39; Si -3.06 -1.50 0.07"}}}, {"hop": 3, "cell": 2, "between_sites_of": "Ti", "doubts": ["Some of these results are doubtful; see the notes after them."], "barrier_eV": {"r²SCAN": 0.29, "RPBE": 0.23}, "end_over_start_eV": {"r²SCAN": 0.22, "PBEsol": 0.36, "RPBE": 0.25}, "substitution_energy_eV": {"r²SCAN": 1.77, "PBEsol": 1.43, "RPBE": 1.66}, "binding_to_the_vacancy_eV": {"r²SCAN": -0.15, "PBEsol": -0.13, "RPBE": -0.1}, "activation_over_the_host's_own_atom_eV": {"r²SCAN": -0.65, "PBEsol": -0.65, "RPBE": -0.67}, "barrier_of_the_host's_own_atom_eV": {"r²SCAN": 1.09, "PBEsol": 1.05, "RPBE": 1.0}, "vacancy's_formation_energy_with_no_guest_eV": {"r²SCAN": 1.97, "PBEsol": 2.03, "RPBE": 1.84}, "log10_of_the_hop's_rate_per_s": {"100 °C": {"r²SCAN": 9.0, "PBEsol": 9.2, "RPBE": 9.8, "spread": 0.8}, "400 °C": {"r²SCAN": 11.0, "PBEsol": 11.1, "RPBE": 11.4, "spread": 0.4}}, "in_r²SCAN": {"with_no_vacancy": {"distance_from_the_site_Å": 0.2, "neighbours": {"Si": {"count": 3, "shortest_Å": 2.72, "mean_Å": 2.76}, "Ti": {"count": 8, "shortest_Å": 2.79, "mean_Å": 3.03}}, "charge_e": -0.54, "volume_Å³": 22.9, "moment_μB": 0.0}, "at_the_start": {"neighbours": {"Si": {"count": 3, "shortest_Å": 2.74, "mean_Å": 2.76}, "Ti": {"count": 7, "shortest_Å": 2.77, "mean_Å": 3.06}}, "charge_e": -0.36, "volume_Å³": 23.4, "moment_μB": 0.0, "atoms_near": "Si -2.03 1.83 0.17; Si 2.28 0.28 -1.54; Ti 1.09 0.09 2.55; Si -1.21 -1.58 -1.95; Ti -2.69 -0.75 0.03; Ti 0.38 2.72 1.17; Si 2.63 1.28 0.71; Si -1.41 -1.12 2.49; Ti 0.21 0.24 -3.08; Ti 2.87 -1.40 0.58; Ti 1.39 -2.15 -2.05; Ti 1.00 2.73 -1.54; Si -1.40 2.01 -2.20; Si -1.06 1.52 2.89"}, "at_the_top": {"neighbours": {"Si": {"count": 3, "shortest_Å": 2.75, "mean_Å": 2.8}, "Ti": {"count": 4, "shortest_Å": 2.74, "mean_Å": 2.85}}, "charge_e": -0.28, "volume_Å³": 23.4, "moment_μB": 0.0, "cell's_moment_μB": 0.6, "atoms_near": "Ti 1.03 0.74 2.43; Ti -2.73 -0.07 -0.25; Si -1.29 -1.05 -2.20; Si 2.13 0.83 -1.65; Si -1.48 -0.40 2.38; Ti 2.80 -0.77 0.44; Ti 1.28 -1.56 -2.20; Si 2.47 1.92 0.52; Si -2.15 2.37 0.11; Si 1.31 -2.91 0.34; Si -1.20 2.34 -2.08; Si 1.49 -1.77 2.48; Ti 0.20 0.76 -3.37; Ti 0.29 3.39 0.90"}, "moving_most_across_the_top": "the guest", "at_the_end": {"neighbours": {"Si": {"count": 3, "shortest_Å": 2.58, "mean_Å": 2.7}, "Ti": {"count": 5, "shortest_Å": 2.87, "mean_Å": 2.99}}, "charge_e": -0.47, "volume_Å³": 25.0, "moment_μB": 0.0}, "jump_Å": 1.83, "neighbours_left_behind": 5, "other_atoms_that_moved_over_1_Å": ["Ti 1.1"], "band": [[0.0, 0.0], [0.3, 0.16], [0.7, 0.24], [1.1, 0.2], [1.4, 0.17], [1.7, 0.16], [1.8, 0.12]], "moved_with_spin": false, "rise_in_the_cell's_pressure_from_start_to_top_GPa": 0.15, "estimated_change_at_a_relaxed_volume_eV": {"barrier": 0.0}}, "notes_on_the_results": {"doubts": ["At the end, the guest lies over 1 Å from its place in the hop of the host's own atom."]}}, {"hop": 4, "cell": 3, "between_sites_of": "Ti", "no_barrier": "From both sites the guest relaxed to within 1 Å of one place, so it makes no hop between them.", "substitution_energy_eV": {"r²SCAN": 2.12, "PBEsol": 1.81, "RPBE": 1.93}, "binding_to_the_vacancy_eV": {"r²SCAN": -0.13, "PBEsol": -0.14, "RPBE": -0.08}, "barrier_of_the_host's_own_atom_eV": {"r²SCAN": 1.08, "PBEsol": 1.18, "RPBE": 1.02}, "vacancy's_formation_energy_with_no_guest_eV": {"r²SCAN": 2.47, "PBEsol": 2.56, "RPBE": 2.29}, "in_r²SCAN": {"with_no_vacancy": {"distance_from_the_site_Å": 0.6, "neighbours": {"Si": {"count": 3, "shortest_Å": 2.65, "mean_Å": 2.76}, "Ti": {"count": 6, "shortest_Å": 2.82, "mean_Å": 3.06}}, "charge_e": -0.29, "volume_Å³": 23.3, "moment_μB": 0.0}, "at_the_start": {"neighbours": {"Si": {"count": 2, "shortest_Å": 2.65, "mean_Å": 2.68}, "Ti": {"count": 5, "shortest_Å": 2.81, "mean_Å": 3.08}}, "charge_e": -0.22, "volume_Å³": 24.6, "moment_μB": 0.0, "atoms_near": "Si -0.02 -1.18 2.37; Si 1.95 1.89 0.18; Ti -2.04 0.53 1.87; Si -1.42 -2.35 -1.16; Ti 0.88 -2.86 -0.10; Ti 3.02 -0.37 -0.02; Si -1.71 -0.47 -2.57; Ti 0.82 1.38 2.69; Si 1.85 -1.38 -2.21; Si -2.97 1.57 -0.40; Ti -1.95 -2.43 1.40; Si 0.75 2.69 -1.97; Si 0.21 0.46 -3.48"}}}], "run_times": ["r²SCAN relaxations and elastic bands in our DFT code, for a hop into a vacancy, 4 runs (107 atoms): 23 to 32 s each on one H200.", "searches for lower electronic states, and single points in r²SCAN, PBEsol and RPBE, in our DFT code, 6 runs (107 to 108 atoms): 31 to 106 s each on one H200.", "a search for paths on the learned potential PET-MAD-S 1.6, 4 runs (107 atoms): 97 to 680 s each on 4 vCPUs (AMD EPYC).", "r²SCAN relaxations and elastic bands in our DFT code, for a hop into a vacancy, 4 runs (107 atoms): 16 to 44 s each on one H100.", "searches for lower electronic states, and single points in r²SCAN, PBEsol and RPBE, in our DFT code, 9 runs (107 to 108 atoms): 33 to 148 s each on one H100.", "r²SCAN relaxations in our DFT code, of a guest on the host's site, 4 runs (108 atoms): 121 to 187 s each on 8 vCPUs (AMD EPYC 9755).", "r²SCAN relaxation of an element's crystal in our DFT code, 2 runs (2 atoms): 12 to 18 s each on 8 vCPUs (AMD EPYC).", "PBEsol relaxation of an element's crystal in our DFT code, 2 runs (2 atoms): 8 to 12 s each on 8 vCPUs (AMD EPYC).", "RPBE relaxation of an element's crystal in our DFT code, 2 runs (2 atoms): 8 to 16 s each on 8 vCPUs (AMD EPYC)."]}